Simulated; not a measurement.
{"formula": "BiCrSnO6", "space_group": "P4_2nm", "property": "magnetocrystalline anisotropy and orbital moments", "method": {"name": "r²SCAN with spin–orbit coupling, in the projected form, by second variation, without the spins' canting", "program": "dft", "known_error": "On insulators with first-row d³ or high-spin d⁵ ions in our tests, it missed the measured anisotropy by up to 0.35 meV per magnetic atom. On eight of those in the DFT code, second variation missed by up to 0.13 meV, which was half of that crystal's measured value, and gave the wrong sign for one with a tiny anisotropy. r²SCAN has no unique form for spins that can tilt. On 60 random magnets with small cells, in the DFT code but with older PAW data and coarser k-meshes, the spin–orbit part in its multicollinear form, which we trust less, differed from the projected form's by a median of 21%, and had the other sign for 6."}, "notes": ["These values belong to the calculated collinear order, which may well not be the real one, and another order would have others.", "Spin–orbit coupling is added to the collinear state by second variation. In r²SCAN the spin moments within atomic spheres are Cr ±2.38 μB. This calculation leaves out the U, so its moments and gap differ from the ground state's. Without spin–orbit coupling, and on a rough k-mesh, the gap is about 0.4 eV.", "With so heavy an element, second variation can be a third off a self-consistent result.", "The anisotropy is for 0 K, and includes the dipolar energy. We haven't tested the orbital moments against measurements.", "The remaining notes are on the crystal's structure and ground state.", "In our tests on oxides, the gap in r²SCAN with a U missed measured ones by 0.5 eV on average, and was about as often too wide as too narrow.", "r²SCAN+U can choose the wrong magnetic order, or give one to a crystal that really has none."], "caution": "Some of these results are doubtful; see the notes after them.", "structure": {"cell": {"a": 4.735, "c": 9.557}, "sites": [["Bi", "2a", 0, 0, 0], ["Cr", "2a", 0, 0, 0.3334], ["Sn", "2a", 0, 0, 0.6674], ["O", "4c", 0.1861, 0.1861, 0.4964], ["O", "4c", 0.1921, 0.1921, 0.1744], ["O", "4c", 0.2016, 0.2016, 0.8306]], "relaxed_in": "r²SCAN+U (U = 1 eV on Cr)", "starting_structure": "a calculated one from the Alexandria database"}, "values": {"anisotropy_constant_MJ_per_m3": -0.086, "anisotropy_energy_meV_per_magnetic_atom": -0.057, "easy_plane_at_right_angles_to": "c", "direction_is_clear_of_the_known_error": false, "orbital_moments_μB": {"spins along c": {"Cr": -0.028}, "spins along a": {"Cr": -0.032}}}, "ground_state": {"method": "r²SCAN+U", "program": "dft", "energy_above_hull_meV_per_atom": 82, "magnetic_order": "antiferromagnetic"}, "notes_on_the_results": {"notes": ["In the calculated order, spins are opposed in all of the Cr–Cr pairs at 4.74 Å and in half at 5.83 Å. The real crystal's pattern can be another.", "The spins come out lying in the plane at right angles to c. Along c they cost 0.057 meV per magnetic atom more, so K = −0.086 MJ/m³. In our tests on insulators semilocal functionals have missed by as much as this K, so which direction is easiest is in some doubt.", "In meV per magnetic atom, the energy along a less that along c is made of −0.066 from spin–orbit coupling in second variation and +0.008 from the dipolar fields between the atoms (without a sample's shape). Half the change in each element's spin–orbit energy is Bi −0.012, Cr −0.044, Sn −0.008, O −0.001. That splits what two elements cause together equally between them, and would add up to the first part if second order were exact.", "Orbital moments are means over a site's atoms, projected on orthogonalised (Löwdin) atomic orbitals, in second variation, and positive where parallel to the atom's spin.", "The dipolar part is summed over the spin density of the run without spin–orbit coupling. It leaves out each atom's field on itself, taking an atom to be all the points that lie nearest to it. With touching spheres as the atoms, it would be +0.003 meV per magnetic atom, in place of +0.008.", "In its projected form, r²SCAN sees the spin density only along the direction that is being tested, so a tilt of the spins away from that direction has no exchange field. Symmetry lets the spins cant when they lie along some of these directions. The projected form leaves out the energy of that canting, which can exceed the whole anisotropy, and reverse its sign. Second variation in the multicollinear form, which includes canting but can also give an ion a false anisotropy, above all one of spin ½, would make the whole energy along a less that along c −0.048 meV per magnetic atom, in place of −0.057.", "The finest k-mesh has 256 points, with a smearing of 0.05 eV. The directions are compared by their free energies at that smearing. The PAW data and the cutoff, of 594 eV, are the defaults of the DFT code.", "The remaining notes are on the crystal's structure and ground state.", "The ground state's band edges weren't searched for again with spin–orbit coupling, so its gap with that may be too wide."]}, "run_times": {"this_property": ["r²SCAN single point (36 atoms, 32 k-points, spin-polarised): 14 s on 8 vCPUs (Intel Xeon).", "NumPy and SciPy, dipolar sum over the spin density: 12 s on 8 vCPUs (Intel Xeon).", "r²SCAN single point with force-theorem magnetic anisotropy, continued from the converged state, 3 runs (36 atoms, 32 k-points, spin-polarised): from 60 s to 3.0 min (256-point k-mesh for the non-self-consistent bands) on 8 vCPUs (Intel Xeon), summing to 6.4 min.", "Together these used 55 vCPU-minutes."]}}